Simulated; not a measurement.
{"formula": "MnFe3", "space_group": "I4/mmm", "property": "magnetic moments under pressure", "method": {"name": "r²SCAN, from cells of slightly less and more volume with the shape and atoms relaxed, at 0 K", "program": "dft", "known_error": "In our tests of r²SCAN on three strongly magnetic metals, the net moment's fall with pressure was within 12% of the measured one in two of them, but three times too small in YFe₂, and in 29 crystals whose d ln m/d ln V was 1 or more, another meta-GGA found no magnetic order in half, and typically differed by a factor of two in the rest."}, "notes": ["The remaining notes are on the crystal's structure and ground state.", "r²SCAN puts the magnetic metals Cr, Fe and Co too low in energy beside many of their compounds, so one that has been made can seem unstable, most of all where that element is among its competing phases.", "r²SCAN can give a metal moments that are too large, or that the real one lacks, and can choose the wrong order."], "caution": "The crystal's structure or ground state is in some doubt; see the notes after the results.", "values": {"log_moment_slope_with_log_volume": 0.65, "hydrostatic_bulk_modulus_GPa": 144}, "structure": {"cell": {"a": 3.817, "c": 6.741}, "sites": [["Mn", "2a", 0, 0, 0], ["Fe", "2b", 0, 0, 0.5], ["Fe", "4d", 0, 0.5, 0.25]], "relaxed_in": "r²SCAN", "starting_structure": "a calculated one from the Alexandria database"}, "ground_state": {"method": "r²SCAN", "program": "dft", "energy_above_hull_meV_per_atom": 106, "magnetic_order": "ferrimagnetic"}, "notes_on_the_results": {"notes": ["With 2% less and more volume (steps of 0.02 in ln V), and the shape and atoms relaxed, in the same magnetic order, the pressure changes by +3.02 and −2.73 GPa, which is a bulk modulus of 144 GPa. Each 1% of volume changes a by 0.31% and c by 0.37%.", "The integral of the spin density's size, which is 3.05 μB per atom, changes by −1.29% when squeezed and by +1.29% when stretched, so d ln m/d ln V is 0.65. The net moment changes by −0.053 and +0.059 μB per formula unit.", "The remaining notes are on the crystal's structure and ground state.", "The crystal's relaxation moved far from the starting structure.", "The crystal's relaxation began in space group Pmmn with 8 atoms in the primitive cell, and ended within 0.03 Å of the higher symmetry of space group I4/mmm.", "In its magnetic order, a distortion shifts atoms by up to 0.03 Å, which is averaged out in the structure that is given."]}, "run_times": {"this_property": ["r²SCAN relaxation in a fixed cell, 7 runs (8 atoms, 810 k-points, spin-polarised, 2 steps): 7 to 18 s each on 16 vCPUs (AMD EPYC), summing to 1.7 min."]}}